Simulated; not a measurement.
{"formula": "Mg8IrAu2", "space_group": "C2/m", "property": "surface energy and work function", "of": {"face": "(1 0 0)", "termination": "MgAu, with Mg at 0.27 Å beneath it as cut"}, "method": {"name": "r²SCAN on a slab", "program": "dft", "known_error": "In our r²SCAN tests, work functions were 0.2 eV too low on average and up to 0.7 (37 faces of 16 crystals), and five elements' mean surface energies within 21% of measurement; compounds' are untested."}, "notes": ["The surface stress is rough: in our test on one face of a metal, it went from 0.8 to 1.9 N/m with the mesh and the thickness.", "The cut breaks 20.1 Mg–Au (2.75 to 2.98 Å) and 20.1 Mg–Mg (3.01 to 3.34 Å) bonds per nm², for the two new faces together.", "The slab is bare and stoichiometric. A learned potential (PET-OMat) chose its cut and starting positions, from which r²SCAN relaxed it. A reconstruction may have been missed, and no other thickness was tried.", "The values leave out spin–orbit coupling."], "values": {"surface_energy_J_per_m2": 1.01, "work_function_eV": 4.01, "tensile_surface_stress_averaged_over_directions_N_per_m": 0.0, "outer_atoms_move_out_from_slab_middle_A": {"Au": -0.25, "Mg": -0.23}}, "structure": {"cell": {"a": 15.081, "b": 4.553, "c": 6.569, "beta": 112.65}, "sites": [["Mg", "4i", 0.1056, 0, 0.4304], ["Mg", "4i", 0.1622, 0, 0.9285], ["Mg", "4i", 0.3188, 0, 0.7502], ["Mg", "4i", 0.4778, 0, 0.2127], ["Ir", "2a", 0, 0, 0], ["Au", "4i", 0.3175, 0, 0.3243]], "relaxed_in": "r²SCAN", "starting_structure": "a calculated one from the Alexandria database", "slab": {"atoms": 22, "thickness_A": 13.9, "surface_cell": {"a": 4.55, "b": 6.57, "gamma": 90.0}}}, "ground_state": {"method": "r²SCAN", "program": "dft", "energy_above_hull_meV_per_atom": 28, "magnetic_order": "none"}, "run_times": {"this_property": ["The learned potential PET-OMat, first guess at the structure, which DFT may not use (11 atoms): 9 s on 4 vCPUs (AMD EPYC).", "The learned potential PET-OMat, screening and relaxations of candidate slabs, 4 runs (at most 112 atoms): from 50 s (1 face) to 8.3 min (15 faces) on 16 vCPUs (AMD EPYC), summing to 14 min.", "r²SCAN relaxation in a fixed cell, 3 runs (cell with vacuum): from 58 s (22 atoms, 64 k-points, 5 steps) to 94 s (55 atoms, 18 k-points, 4 steps) on 16 vCPUs (Intel Xeon), summing to 3.9 min.", "r²SCAN single point, 6 runs: from 36 s (11 atoms, 1,008 k-points) to 2.1 min (55 atoms, 36 k-points, cell with vacuum) on 16 vCPUs (Intel Xeon), summing to 7.5 min.", "Together these used 6.9 vCPU-hours.", "These runs were for 3 cuts of its faces together."]}}